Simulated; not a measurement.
{"formula": "Cu2GeS3", "space_group": "Cc", "property": "band gap under pressure", "method": {"name": "r²SCAN, from cells of slightly less and more volume with the shape and atoms relaxed, at 0 K", "program": "dft", "known_error": "In our tests of r²SCAN on nine mostly stiff crystals without moments, the gap's dE/d ln V was on average 1.0 eV from the measured one and its dE/dP 7 meV per GPa, though a soft crystal's error per GPa can be many times that."}, "notes": ["The remaining notes are on the crystal's structure and ground state.", "r²SCAN puts Cu's and Ag's filled d levels too high, so such a compound's gap is typically 0.6 to 1.1 eV too narrow, and can close."], "structure": {"cell": {"a": 6.423, "b": 11.212, "c": 6.443, "beta": 109.04}, "sites": [["Cu", "4a", 0, 0.0847, 0], ["Cu", "4a", 0.0039, 0.2523, 0.4994], ["Ge", "4a", 0.0199, 0.4125, 0.0187], ["S", "4a", 0.3793, 0.0823, 0.1329], ["S", "4a", 0.3806, 0.2471, 0.626], ["S", "4a", 0.3839, 0.4155, 0.1242]], "relaxed_in": "r²SCAN", "starting_structure": "a calculated one from the Materials Project"}, "values": {"gap_slope_with_pressure_meV_per_GPa": 45.4, "gap_slope_with_log_volume_eV": -3.73, "least_direct_gap_slope_with_log_volume_eV": -3.73, "hydrostatic_bulk_modulus_GPa": 82.1}, "ground_state": {"method": "r²SCAN", "program": "dft", "energy_above_hull_meV_per_atom": 9, "band_gap_eV": 0.43, "magnetic_order": "none"}, "notes_on_the_results": {"notes": ["With 2% less and more volume (steps of 0.02 in ln V), and the shape and atoms relaxed, the pressure changes by +1.72 and −1.56 GPa, which is a bulk modulus of 82.1 GPa. Each 1% of volume changes a by 0.33%, b by 0.32% and c by 0.36%, and the angles too.", "The r²SCAN gap changes by +79 meV when squeezed and by −71 meV when stretched, so dE/d ln V is −3.73 eV and dE/dP is 45.4 meV per GPa.", "The gap stays direct, so the least direct gap has nearly the same slope."]}, "run_times": {"this_property": ["r²SCAN relaxation in a fixed cell, 7 runs (12 atoms, 192 k-points): from 34 s (1 step) to 70 s (5 steps) on 16 vCPUs (AMD EPYC), summing to 6.0 min.", "r²SCAN single point with band energies, 3 runs (12 atoms, bands at 58 k-points): from 10 s (108 k-points) to 17 s (5×5×5 k-mesh) on 16 vCPUs (AMD EPYC), summing to 43 s.", "Together these used 1.8 vCPU-hours."]}}